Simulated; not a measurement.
{"formula": "Gd6PuO12", "space_group": "R-3", "property": "magnetic ground state among collinear orders", "method": {"name": "r²SCAN+U (U = 1 eV on Pu)", "program": "dft", "known_error": "Our tests don't give its error for the magnetic order of a compound of Np or Pu, and it can choose the wrong order, or give one to a crystal that really has none."}, "notes": ["The moments are spins alone, and a site's is that within a sphere whose radius is about 0.4 of its atom's shortest bond.", "A label such as O2 counts that element's sites, in the structure's order.", "The values with spin–orbit coupling rest on a further run, with no atom moved and the spins started along c. All the others leave it out. A small change in an actinide's spin doesn't show that the coupling matters little.", "The moments on plutonium are the spins alone, without the orbital moment, which opposes the spin and is usually as large or larger. The real moments on plutonium, and their order, may be quite different, or they may vanish."], "caution": "Some of these results are doubtful; see the notes after them.", "values": {"magnetic_order": "antiferromagnetic", "kind_of_order_is_decided_in_this_method": true, "net_moment_μB_per_formula_unit": 0.0, "site_moments_μB": {"Gd": [6.84, -6.84], "Pu": [2.19, -2.19], "O2": [0.09, -0.09]}, "with_spin_orbit": {"sizes_of_spin_moments_μB": {"Gd": 6.8, "Pu": 2.0}}, "without_it_on_the_same_k_points": {"sizes_of_spin_moments_μB": {"Gd": 6.84, "Pu": 2.19}}, "list_of_orders": [{"order": "the ground state's order (spins opposed in 1/3 of the Pu–Pu pairs at 6.61 Å, all of the Gd–Gd pairs at 3.61 Å, 2/3 at 3.66 Å and 1/3 at 3.68 Å)", "energy_meV_per_magnetic_atom": -3.1}, {"order": "spins opposed in none of the Pu–Pu pairs at 6.61 Å, 2/3 of the Gd–Gd pairs at 3.61 Å, none at 3.66 Å and 2/3 at 3.68 Å", "energy_meV_per_magnetic_atom": -1.6}, {"order": "spins opposed in none of the Pu–Pu pairs at 6.61 Å, 2/3 of the Gd–Gd pairs at 3.61 Å, 2/3 at 3.66 Å and 1/3 at 3.68 Å", "energy_meV_per_magnetic_atom": -1.5}, {"order": "spins opposed in all of the Pu–Pu pairs at 6.61 Å, all of the Gd–Gd pairs at 3.61 Å, none at 3.66 Å and all at 3.68 Å", "energy_meV_per_magnetic_atom": -1.5}, {"order": "parallel spins", "energy_meV_per_magnetic_atom": 0}, {"order": "Gd opposed to Pu", "energy_meV_per_magnetic_atom": 5.1}]}, "structure": {"cell": {"a": 10.038, "c": 9.528}, "sites": [["Gd", "18f", 0.041, 0.2533, 0.6429], ["Pu", "3a", 0, 0, 0], ["O", "18f", 0.0327, 0.2226, 0.4], ["O", "18f", 0.0401, 0.1948, 0.8891]], "relaxed_in": "r²SCAN+U (U = 1 eV on Pu)", "starting_structure": "a guess, made by putting other elements into another crystal's structure, and relaxing or resizing it with learned potentials"}, "ground_state": {"method": "r²SCAN+U", "program": "dft", "energy_above_hull_meV_per_atom": 0}, "notes_on_the_results": {"notes": ["By their coarse meshes of k-points, the list's energies can be several meV off.", "Pu spins are opposed in 1/3 of the Pu–Pu pairs at 6.61 Å and in 2/3 at 8.60 Å. Gd spins are opposed in all of the Gd–Gd pairs at 3.61 Å and in 2/3 at 3.66 Å.", "This is the lowest state found from 19 collinear starts. The list's distances and energies, per Gd or Pu atom, are from rougher runs with fewer k-points, on the structure relaxed from parallel spins. With the full k-points, and relaxed only where that promised a gain, this state lies 3.1 meV per Gd or Pu atom below parallel spins. Relaxing this order promised next to no gain, so its structure is the one to which the parallel start relaxed. The list leaves out further states, from −1.3 up.", "An order of the f orbitals strains the crystal by up to 0.2% and shifts atoms by up to 0.02 Å, which is averaged out in the structure that is given. Before that averaging, 2/3 of Gd has 7 O (6 at 2.25 to 2.42 and 1 at 2.72 Å) and 1/3 has 7 O at 2.25 to 2.68 Å.", "The electrons with a U may settle in several states, and this is the lowest that a search found in this cell. The orbitals with a U have less symmetry than the starting structure, and the atoms were free to follow. A run that starts from free atoms' orbitals, with high parallel spins, ends instead in a metal. That lies 20 meV per atom above the lowest state that a search of the orbitals finds, with both on a starting guess that a learned potential had relaxed and DFT hadn't."]}}